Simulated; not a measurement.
{"formula": "ThIrIn5", "space_group": "P4/mmm", "property": "optical response and colour of a metal", "method": {"name": "r²SCAN", "program": "dft", "known_error": "In our tests on 21 metals, its reflectance near 633 nm missed the measured one by 4 percentage points in the median, but by 19 to 28 in copper, TiN and AuAl₂, and in an earlier test by 38 in VN."}, "notes": ["The spectrum is that of independent particles, without local fields or spin–orbit coupling. The free electrons' damping isn't calculated, but taken as 0.1 eV. The transitions between bands are smeared by 0.1 eV, and their lifetimes, which would smooth peaks and dips, are left out.", "A reflectance is a flat surface's at normal incidence, and the colour is that of its mirror reflection in daylight. They and ε are means over polarisations. The film is free-standing and has that mean ε, and the sunlight is AM1.5G. The sphere is far smaller than the wavelength, and a value for a range is a mean over photon energy.", "The lowest plasmon is taken as the first energy at which ε₁ rises through zero with an ε₂ under 2, or under 5 if that zero is sharp. The strongest peak of energy loss can lie far higher. Over 8 eV ε₁ often grazes zero, so the plasmon can be many eV wide, and another zero could have counted. Its energy hasn't been tested against measurement."], "values": {"unscreened_plasma_energy_of_free_electrons_eV": 4.97, "least_unscreened_plasma_energy_over_polarisations_eV": 3.65, "polarisation_of_plasmon_and_onset": "across c", "lowest_plasmon_eV": 12.54, "interband_onset_eV": null, "reflectance_percent": {"450 nm": 54, "550 nm": 53, "633 nm": 56, "650 nm": 55}, "permittivity_at_633_nm": {"ε1": 1.6, "ε2": 25}, "interband_ε2": {"0.5 eV": 43, "0.75 eV": 28, "1 eV": 22, "1.25 eV": 18, "1.5 eV": 18, "2 eV": 24, "3 eV": 14, "5 eV": 8.9}, "colour_CIELAB": {"L*": 79, "a*": 1, "b*": 1, "C*": 1}, "sunlight_absorbed_by_an_opaque_piece_percent": 41, "daylight_through_a_10_nm_film_percent": 21, "width_of_hyperbolic_range_eV": 0.0, "absorption_of_a_small_sphere_in_water_um2_per_um3": {"400 to 700 nm": 15, "700 to 1350 nm": 6.2}, "mean_interband_ε2_from_800_to_2500_nm": 24}, "structure": {"cell": {"a": 4.712, "c": 7.53}, "sites": [["Th", "1a", 0, 0, 0], ["Ir", "1b", 0, 0, 0.5], ["In", "1c", 0.5, 0.5, 0], ["In", "4i", 0, 0.5, 0.3055]], "relaxed_in": "r²SCAN", "starting_structure": "a calculated one from the Alexandria database"}, "ground_state": {"method": "r²SCAN", "program": "dft", "energy_above_hull_meV_per_atom": 0, "magnetic_order": "none"}, "notes_on_the_results": {"notes": ["The free electrons' plasma energy is 4.97 eV (5.5 across c and 3.6 along c). The plasmon is given for light polarised across c, where the crystal conducts best. That polarisation's ε₁ first rises through zero at 1.50 eV, but with an ε₂ of 17 that is too damped to count as a plasmon. The lowest zero that is sharp, or has little loss, is the plasmon at 12.54 eV.", "Up to 8 eV, the mean ε₂ of the transitions between bands has local peaks of 25 at 1.9 eV and 11 at 4.5 eV. For light polarised across c, the ε₂ of the transitions between bands is already over 1 at 0.3 eV, the lowest energy that is looked at, so no onset is given. A clear window, in which it stays under 1 just above the plasmon, is looked for only where the plasmon lies under 5 eV.", "At 633 nm, by axis, ε is −0.60 + 19i across c and 6.1 + 36i along c. Depending on the polarisation, it reflects 54% across c and 60% along c, a contrast of 7 points by the unrounded values.", "The absorption of a small sphere of it in water has no strong, clear peak between 0.5 and 5 eV, but rises to 54 μm² per μm³ by 5 eV. The sphere's plasmon needs ε₁ near −3.5 and a small ε₂.", "From 0.96 eV to 1.49 eV, ε₁ is negative for one polarisation and positive for another, and that is the widest of several such stretches. But to count as hyperbolic it has to be larger in size than ε₂ in both, and no such range is 0.05 eV wide. Within that stretch it comes nearest at 1.33 eV, where ε is −5.0 + 15i across c and 7.2 + 24i along c."]}, "run_times": {"this_property": ["r²SCAN single point with independent-particle optics (7 atoms, 384 k-points, 192-point k-mesh for the optics, 112 bands, k·p interpolation between the k-points): 80 s on 4 vCPUs (Intel Xeon)."]}}